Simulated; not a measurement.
{"formula": "W3Al", "space_group": "Pm-3n", "property": "Bader charges", "method": {"name": "r²SCAN, with Bader's analysis of the density", "program": "our DFT code", "known_error": "In our tests on over 100 crystals, our DFT code's and VASP's mean charges of an element differed by 0.01 e in the median, and by about 0.3 e at most, in perchlorates, where our DFT code's match a calculation with all the electrons."}, "notes": ["A Bader charge is not an oxidation state: in a salt it's usually smaller, and in an alloy it also counts how the atoms share the space.", "Our own script averages the atoms' charges, and gives any maximum of the density on a bond between two like atoms of a non-metal or metalloid to those atoms.", "Electrons between the atoms, as in an electride, count as an atom's unless the density has a maximum there.", "The values leave out spin–orbit coupling."], "structure": {"cell": {"a": 4.972}, "sites": [["W", "6c", 0.25, 0, 0.5], ["Al", "2a", 0, 0, 0]], "relaxed_in": "r²SCAN", "starting_structure": "a calculated one from the Alexandria database"}, "values": {"mean_charges_e": {"W": -0.57, "Al": 1.7}, "mean_basin_volumes_Å3": {"W": 18.4, "Al": 6.2}}, "ground_state": {"method": "r²SCAN", "program": "our DFT code", "energy_above_hull_meV_per_atom": 0, "magnetic_order": "none"}, "run_times": {"this_property": ["Our DFT code, r²SCAN single point with Bader charges (8 atoms, 686 k-points): 21 s on 4 vCPUs (AMD EPYC)."]}}